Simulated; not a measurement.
{"formula": "BeSiP2", "space_group": "I-42d", "property": "point defect", "of": {"defect": "interstitial P"}, "method": {"name": "HSE06 supercell at one k-point, with the atoms held where r²SCAN left them after a search in PBEsol, and corrected for its size", "program": "VASP 6.6.1, with our DFT code for the band gap and the permittivities, and pydefect 0.10.1 for the correction"}, "notes": ["Charges from +3 to −3 were calculated, in a supercell of 48 atoms whose images lie 9.6 Å apart. There, at one mean-value k-point, away from Γ, VASP relaxed 23 defect structures with PBEsol, and then, with r²SCAN, the best at each charge that the defect held. A relaxation stops, often at its first step in the second functional, once it is predicted to gain under 4 meV more in the first or 8 meV in the second, and that gain is counted. One that runs out of steps may have up to 50 meV left. The size correction (after Kumagai and Oba) uses a static permittivity of 9.7 to 10.1 by axis.", "Only its likeliest places were calculated, so a lower one may have been missed. Only the nearest neighbours are listed, so longer bonds may be left out.", "The remaining notes are on the crystal's structure and ground state.", "The gap in r²SCAN is typically 20 to 30% too narrow, by our tests."], "values": {"host_band_gap_eV": 1.87, "stable_charges": [1, -1], "further_charges_may_be_stable": true, "transition_levels": [{"charges": "+1/-1", "above_valence_band_eV": 1.28, "below_conduction_band_eV": 0.6}]}, "structure": {"cell": {"a": 5.117, "c": 10.201}, "sites": [["Be", "4a", 0, 0, 0], ["Si", "4b", 0, 0, 0.5], ["P", "8d", 0.2367, 0.25, 0.125]], "relaxed_in": "r²SCAN", "starting_structure": "a calculated one from the Alexandria database"}, "ground_state": {"method": "r²SCAN", "program": "our DFT code", "energy_above_hull_meV_per_atom": 0, "magnetic_order": "none"}, "notes_on_the_results": {"notes": ["VASP then ran HSE06 on five of the defect's structures and on the perfect cell, with the atoms held. Those are the states that were stable in r²SCAN or might become so, and the hybrid hasn't tested any other charge. The valence-band top is the perfect cell's highest level, moved by r²SCAN's step from its k-point to the true top, and the gap of 1.9 eV is HSE06's by our DFT code.", "As the Fermi level rises through the gap, the defect's charge goes from +1 to −1. (+1/−1) lies 1.28 eV above the valence-band top and 0.60 eV below the conduction-band bottom. It takes more than one electron at once, but there the charge 0 lies 0.07 eV higher, so near that a negative U isn't shown.", "Counting from the valence-band top, the study from r²SCAN's energies, in the same gap, has (+1/−1) at 1.29 eV.", "At a charge of −1, it has 2 Si at 2.09 to 2.37 Å, 1 P at 2.12 Å and 1 Be at 2.54 Å, and one P atom has moved 0.8 Å away from it. At a charge of +1, it has 1 Be at 1.98 Å and 2 P at 2.15 to 2.20 Å, and one Be atom has moved 0.9 Å away from it."], "on_the_method": {"known_error": "This sort of defect wasn't checked systematically, but donors' levels deeper than 0.1 eV were 0.3 eV from measured ones on average, and anion vacancies' 0.5 eV."}}, "run_times": {"this_property": ["Our DFT code, r²SCAN single point (8 atoms, 75 k-points): 4 s on 4 vCPUs (Intel Xeon 6975P-C).", "Our DFT code, HSE06 single point with band energies (8 atoms, 147 k-points, bands at 2 k-points): 4.2 min on 16 vCPUs (Intel Xeon).", "Our DFT code, r²SCAN single point with band energies (8 atoms, 147 k-points, bands at 4 k-points): 6 s on 4 vCPUs (Intel Xeon).", "Our DFT code, r²SCAN DFPT Γ-point phonons, permittivity and Born charges with their ground state (8 atoms, 200 k-points, 600-point k-mesh for the density and further k-points of its own for the field's response): 17 s on 16 vCPUs (AMD EPYC).", "pydefect, finite-size charge corrections, 30 runs: 1 to 3 s each on 4 vCPUs (AMD EPYC), summing to 73 s.", "Its runs, timed or not, include those on the perfect crystal, and the semilocal search for the defect's structures."]}}